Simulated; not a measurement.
{"formula": "InGeTaO6", "space_group": "P-31c", "property": "Seebeck coefficient against doping and temperature", "of": {"carriers": "electrons"}, "method": {"name": "Boltzmann equation at a constant relaxation time, on r²SCAN's bands with spin–orbit coupling", "program": "The DFT code and BoltzTraP2 26.3.1", "known_error": "In our only tests with gaps over 1 eV in r²SCAN, on three oxides and TiCoSb, whose gaps reach 2.2 eV, it fell short of all 14 measured coefficients, typically by a third. Our checks add no k-points between the lines that a note describes, so a value can occasionally be off by several times what they show, above all where many bands cross near an edge, as in a supercell."}, "notes": ["Each mass is that of one parabolic band with as many electrons and the same conductivity or Seebeck coefficient.", "The values without an axis are for grains of all orientations side by side.", "While one sign of carrier conducts, the coefficient depends on how the relaxation time changes with energy, and not on its length. The second set of values has scattering in proportion to the density of states, which in doped crystals missed measurements by more, nearly always falling short, and sometimes had the wrong sign.", "Doping only moves the Fermi level in the static crystal's bands, which is crude at 10²¹ per cm³. Phonon drag and polarons are left out, and whether the crystal can be so doped or so heated isn't calculated.", "The remaining notes are on the crystal's structure and ground state.", "In a wide-gap oxide of Ti, V, Nb, Ta, Mo or W, the gap in r²SCAN is typically 0 to 15% below the measured edge of absorption, by our tests."], "values": {"net_doping_per_cm3": [1e+18, 1e+19, 1e+20, 1e+21], "seebeck_coefficient_microvolt_per_K": {"300 K": [-382, -194, -68, -50], "600 K": [-493, -300, -152, -93], "900 K": [-595, -400, -231, -126]}, "seebeck_coefficient_with_scattering_by_density_of_states_microvolt_per_K": {"300 K": [-333, -148, -16, 9], "600 K": [-418, -223, -52, 26], "900 K": [-482, -286, -103, 18]}, "seebeck_coefficient_by_axis_microvolt_per_K": {"a": {"300 K": [-384, -196, -72, -48], "600 K": [-499, -307, -159, -92], "900 K": [-602, -407, -237, -127]}, "c": {"300 K": [-376, -187, -51, -70], "600 K": [-471, -277, -120, -102], "900 K": [-562, -368, -200, -124]}}, "conductivity_over_relaxation_time_1e18_per_ohm_m_s": {"300 K": [0.066, 0.65, 5.7, 32], "600 K": [0.059, 0.58, 5.0, 29], "900 K": [0.045, 0.45, 4.0, 26]}, "conductivity_over_relaxation_time_by_axis_1e18_per_ohm_m_s": {"a": {"300 K": [0.076, 0.75, 6.8, 42], "600 K": [0.069, 0.68, 6.1, 38], "900 K": [0.055, 0.55, 5.0, 33]}, "c": {"300 K": [0.046, 0.45, 3.4, 12], "600 K": [0.037, 0.36, 2.7, 12], "900 K": [0.025, 0.25, 2.0, 10]}}, "fermi_level_above_the_conduction_band_bottom_eV": {"300 K": [-0.05, 0.02, 0.17, 0.38], "600 K": [-0.16, -0.03, 0.13, 0.36], "900 K": [-0.31, -0.13, 0.07, 0.31]}, "conductivity_mass_in_electron_masses": {"300 K": [0.43, 0.43, 0.5, 0.88], "600 K": [0.48, 0.49, 0.57, 0.96], "900 K": [0.62, 0.63, 0.71, 1.1]}, "seebeck_mass_in_electron_masses": {"300 K": [0.42, 0.42, 0.5, 1.7], "600 K": [0.5, 0.51, 0.67, 1.7], "900 K": [0.73, 0.75, 0.9, 1.6]}, "highest_power_factor_over_relaxation_time_1e10_W_per_m_K2_s": {"300 K": 8.2, "600 K": 26, "900 K": 41}, "doping_at_that_power_factor_per_cm3": {"300 K": 1e+21, "600 K": 1e+21, "900 K": 1e+21}, "seebeck_coefficient_at_that_power_factor_microvolt_per_K": {"300 K": -50, "600 K": -93, "900 K": -126}, "with_a_coefficient_of_at_least_100_microvolt_per_K": {"highest_power_factor_over_relaxation_time_1e10_W_per_m_K2_s": {"300 K": 2.7, "600 K": 25}, "doping_at_that_power_factor_per_cm3": {"300 K": 2e+19, "600 K": 8e+20}, "seebeck_coefficient_at_that_power_factor_microvolt_per_K": {"300 K": -132, "600 K": -100}}, "gap_of_these_bands_eV": 3.69}, "structure": {"cell": {"a": 5.074, "c": 9.168}, "sites": [["In", "2b", 0, 0, 0], ["Ge", "2c", "1/3", "2/3", 0.25], ["Ta", "2d", "2/3", "1/3", 0.25], ["O", "12i", 0.0131, 0.3636, 0.1361]], "relaxed_in": "r²SCAN", "starting_structure": "a calculated one from the Alexandria database"}, "ground_state": {"method": "r²SCAN", "program": "dft", "energy_above_hull_meV_per_atom": 75, "magnetic_order": "none"}, "notes_on_the_results": {"notes": ["The bands have a gap of 3.69 eV, against a gap of 3.68 eV without spin–orbit coupling.", "Within 0.3 eV of their bottom, the conduction bands have minima at Γ (one valley) and at Γ (one valley, 0.23 eV higher).", "The sums count the calculated bands' states within 1.2 eV of the band edges, with BoltzTraP2's limit on the Fermi function's argument (fd._FD_XMAX) set to 60. For the second set, our script finds the mean squared velocity at each energy in bins of 0.005 meV, on up to eight randomly shifted k-meshes.", "BoltzTraP2 interpolated the bands from 387 k-points that symmetry leaves distinct, and misses further points near the edges by about 1 meV. The crystal's lattice planes lie up to 9.2 Å apart, so each k-point near a band edge was put on a line of 16 across the zone, at right angles to those planes. As a check, the sums were repeated with lines of half as many, and with a Fourier series that is smoother from one line to the next, each time with other random shifts. That changes the given tables of Seebeck coefficients and conductivities by 4% or less, with a coefficient's size taken as at least 86 μV/K and at most 500.", "The highest power factor is sought among the dopings of 10¹⁷ to 10²¹ per cm³ that give the coefficient the carriers' own sign, and leave the Fermi level within 0.5 eV of the gap. At 300, 600 and 900 K it is still rising at one of those limits. At 300 and 600 K its coefficient is under 100 μV/K in size, so the carriers' own conduction of heat would leave a poor thermoelectric."]}, "run_times": {"this_property": ["r²SCAN+SOC single point with band energies, 3 runs (18 atoms, 48 k-points): from 14 s (bands at 15 k-points) to 62 s (bands at 91 k-points) on 16 vCPUs (Intel Xeon), summing to 96 s.", "r²SCAN+SOC single point with band energies, 2 runs (18 atoms, 48 k-points, bands at 144 k-points): 48 to 61 s each on 16 vCPUs (Intel Xeon).", "BoltzTraP2, band interpolation and Boltzmann transport, 3 runs (18 atoms, 16 bands): from 38 s to 41 s (both of those: 387 irreducible k-points) on 4 vCPUs (AMD EPYC), summing to 2.0 min.", "BoltzTraP2, band interpolation and search for valleys (18 atoms, 16 bands, 105 irreducible k-points): 1 s on 4 vCPUs (AMD EPYC).", "Together these used 63 vCPU-minutes."]}}